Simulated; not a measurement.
{"formula": "Hf2Cu3Ga", "space_group": "Fmmm", "property": "plasma frequency and Fermi velocity", "method": {"name": "r²SCAN", "program": "The DFT code and BoltzTraP2 26.3.1", "known_error": "In our tests on 28 metals, its plasma frequencies missed the measured ones by 13% in the median and were mostly too high, most of all in the magnets Fe and FeSn, at 1.7 and 2.6 times the measured."}, "notes": ["BoltzTraP2 interpolated the bands from 1352 irreducible k-points. The sums over the Fermi surface are at 300 K, without spin–orbit coupling. The plasma frequency is Drude's, unscreened. All electrons are taken to have one mean free path λ, which isn't calculated. Correlations that make electrons heavier are left out."], "structure": {"cell": {"a": 6.04, "b": 8.428, "c": 14.607}, "sites": [["Hf", "8f", 0.25, 0.25, 0.25], ["Hf", "8g", 0.2441, 0, 0], ["Cu", "8i", 0, 0, 0.1661], ["Cu", "16m", 0, 0.2497, 0.417], ["Ga", "8i", 0, 0, 0.3336]], "relaxed_in": "r²SCAN", "starting_structure": "a calculated one from the Alexandria database"}, "values": {"plasma_frequency_eV": 4.69, "rms_fermi_velocity_1e5_m_per_s": 4.33, "resistivity_times_mean_free_path_1e-16_ohm_m2": 10.2, "lowest_plasma_frequency_eV": 3.59, "highest_plasma_frequency_eV": 6.19, "resistivity_times_mean_free_path_along_best_axis_1e-16_ohm_m2": 5.84, "resistivity_times_mean_free_path_along_worst_axis_1e-16_ohm_m2": 18.7}, "ground_state": {"method": "r²SCAN", "program": "dft", "energy_above_hull_meV_per_atom": 70, "magnetic_order": "none"}, "notes_on_the_results": {"notes": ["The plasma frequency is 6.19 eV along a, 3.85 along b and 3.59 along c, with a root mean square of 4.69. On their own k-mesh, these sums have 0.70 states per eV and atom at the Fermi level.", "The resistivity times λ is 5.84 × 10⁻¹⁶ Ω m² along a, 14.6 along b and 18.7 along c, with a harmonic mean of 10.2."]}, "run_times": {"this_property": ["r²SCAN single point with band energies, 8 runs (12 atoms, 240 k-points): from 20 s (bands at 198 k-points) to 75 s (bands at 676 k-points) on 16 vCPUs, summing to 5.3 min.", "BoltzTraP2, band interpolation and Boltzmann transport, 4 runs (12 atoms, 8 bands): from 4 s (79 irreducible k-points) to 17 s (1,352 irreducible k-points) on 4 vCPUs (Intel Xeon), summing to 31 s.", "Together these used 87 vCPU-minutes."]}}